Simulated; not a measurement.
{"series": "Capture at the levels of v_O in rhombohedral LaAlO₃", "what_changes": "the charge", "about": "These values are gathered from the members' own records, and the series may have further members that aren't given here. A pair of members is compared in the methods that have both. The methods disagree on it if two put it in opposite orders, each by more than any stated margin, and it's otherwise too close to tell if one is within that margin. Signs are counted likewise. A percentage is null where the mean size is within the margin. Agreement between methods doesn't show that they're right.", "quantities": [{"quantity": "the level above the valence band, in eV", "methods_and_checks": ["DFT, in supercells of 120 to 224 sites, with the screened hybrid HSE06, r²SCAN with 1/ε∞ of exact exchange (DD-r²SCAN), the middle-range hybrid HISS and plain r²SCAN. Each has its own band edges and its own curves, along the line between the two charges' minima. A small v is a vacancy. HSE06's levels passed their lab check, missing 55 measured ones, mostly in Si, Ge and GaN, by 0.13 eV on average (10% of the gap), while HISS's and r²SCAN's failed it. HSE06's differences within a host missed by 0.14 eV, nearly their own mean size, its only three in oxides were about 0.4 eV too shallow, and no gate oxide or silicon nitride was checked."], "members": [{"member": "(+2/+1)", "HSE06": 3.53, "DD-r²SCAN": 3.99, "HISS": 4.16, "r²SCAN": 2.74}, {"member": "(+1/0)", "HSE06": 3.92, "DD-r²SCAN": 4.48, "HISS": 4.59, "r²SCAN": 3.18}], "agreement": {"margin": 0.03, "all methods": {"on_each_member's_sign": {"disagree": 0}, "on_each_pair's_order": {"disagree": 0}}, "DD-r²SCAN against HSE06": {"on_each_member's_sign": {"disagree": 0}, "on_each_pair's_order": {"disagree": 0}, "mean_difference": 0.51, "mean_absolute_difference_as_percent_of_the_mean_size": 13.7, "mean_absolute_difference_in_changes_between_members_as_percent_of_their_mean_size": 25.6}, "HISS against HSE06": {"on_each_member's_sign": {"disagree": 0}, "on_each_pair's_order": {"disagree": 0}, "mean_difference": 0.65, "mean_absolute_difference_as_percent_of_the_mean_size": 17.4, "mean_absolute_difference_in_changes_between_members_as_percent_of_their_mean_size": 10.3}, "r²SCAN against HSE06": {"on_each_member's_sign": {"disagree": 0}, "on_each_pair's_order": {"disagree": 0}, "mean_difference": -0.765, "mean_absolute_difference_as_percent_of_the_mean_size": 20.5, "mean_absolute_difference_in_changes_between_members_as_percent_of_their_mean_size": 12.8}}}, {"quantity": "the mean of the two charges' relaxation energies, in eV", "methods_and_checks": ["DFT, in supercells of 120 to 224 sites, with the screened hybrid HSE06, r²SCAN with 1/ε∞ of exact exchange (DD-r²SCAN), the middle-range hybrid HISS and plain r²SCAN. Each has its own band edges and its own curves, along the line between the two charges' minima. A small v is a vacancy. These missed their lab check: 20 in HSE06, mostly in GaN, were too large by 0.17 eV on average (53% of their mean), as an offset and not a factor, though changes within a host were good to 28%."], "members": [{"member": "(+2/+1)", "HSE06": 1.22, "DD-r²SCAN": 1.26, "HISS": 1.3, "r²SCAN": 1.15}, {"member": "(+1/0)", "HSE06": 1.05, "DD-r²SCAN": 1.06, "HISS": 1.1, "r²SCAN": 0.96}], "agreement": {"margin": 0.03, "all methods": {"on_each_member's_sign": {"disagree": 0}, "on_each_pair's_order": {"disagree": 0}}, "DD-r²SCAN against HSE06": {"on_each_member's_sign": {"disagree": 0}, "on_each_pair's_order": {"disagree": 0}, "mean_difference": 0.025, "mean_absolute_difference_as_percent_of_the_mean_size": 2.2, "mean_absolute_difference_in_changes_between_members_as_percent_of_their_mean_size": 17.6}, "HISS against HSE06": {"on_each_member's_sign": {"disagree": 0}, "on_each_pair's_order": {"disagree": 0}, "mean_difference": 0.065, "mean_absolute_difference_as_percent_of_the_mean_size": 5.7, "mean_absolute_difference_in_changes_between_members_as_percent_of_their_mean_size": 17.6}, "r²SCAN against HSE06": {"on_each_member's_sign": {"disagree": 0}, "on_each_pair's_order": {"disagree": 0}, "mean_difference": -0.08, "mean_absolute_difference_as_percent_of_the_mean_size": 7.0, "mean_absolute_difference_in_changes_between_members_as_percent_of_their_mean_size": 11.8}}}, {"quantity": "the classical barrier to capturing an electron, in eV, where the level is in the gap and the curves give one under 2.5", "methods_and_checks": ["DFT, in supercells of 120 to 224 sites, with the screened hybrid HSE06, r²SCAN with 1/ε∞ of exact exchange (DD-r²SCAN), the middle-range hybrid HISS and plain r²SCAN. Each has its own band edges and its own curves, along the line between the two charges' minima. A small v is a vacancy. These missed their lab check: half of 16 in HSE06 were 0.12 to 2.3 eV where the measured activation energy is under 0.09, so a high one doesn't show that the real capture is slow."], "members": [{"member": "(+2/+1)", "note": "r²SCAN's rests on an extended curve.", "HISS": 0.09, "r²SCAN": 0.05}, {"member": "(+1/0)", "HSE06": 0.08, "HISS": 0.07, "r²SCAN": 0.03}]}, {"quantity": "the classical barrier to capturing a hole, in eV, where the level is in the gap and the curves give one under 2.5", "methods_and_checks": ["DFT, in supercells of 120 to 224 sites, with the screened hybrid HSE06, r²SCAN with 1/ε∞ of exact exchange (DD-r²SCAN), the middle-range hybrid HISS and plain r²SCAN. Each has its own band edges and its own curves, along the line between the two charges' minima. A small v is a vacancy. These missed their lab check: half of 16 in HSE06 were 0.12 to 2.3 eV where the measured activation energy is under 0.09, so a high one doesn't show that the real capture is slow."], "members": [{"member": "(+2/+1)"}, {"member": "(+1/0)"}]}]}